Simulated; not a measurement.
{"formula": "Bi2O2Se", "space_group": "I4/mmm", "property": "an insulator's quasiparticle gap, as photoemission measures it", "method": {"name": "G₀W₀, starting from the crystal as relaxed in r²SCAN", "program": "dft", "settings": {"start": "PBE"}, "as_run": ["G₀W₀ from PBE, by the DFT code, on the structure that r²SCAN relaxed in the DFT code, with the screening's full dependence on frequency and without spin–orbit coupling or phonons."], "by_quantity": ["band gap, least direct gap: G₀W₀ from PBE"], "in_general": "One step of many-body perturbation theory corrects a starting functional's band edges for screened exchange and correlation. Excitons, phonons and spin–orbit coupling, which usually lower absorption edges, are left out. Started from r²SCAN it averaged 0.1 eV above 24 simple solids' measured gaps, and started from HSE06 0.3, scattering by 0.2. From r²SCAN, shallow filled d levels left gaps too narrow, by 1.4 eV in CuCl and 0.5 in ZnO, probably partly because our basis is incomplete. The DFT code calculates the quasiparticle levels. Our own scripts extrapolate them in plane waves and k-points, interpolate the corrections onto the crystal's denser bands, and for heavy atoms may estimate spin–orbit coupling from its effect in r²SCAN.", "caveats": ["One step of GW depends on its start. From PBE it usually leaves gaps too narrow, most with shallow filled d levels, or where it more than doubles PBE's gap."]}, "notes": ["G₀W₀ from PBE, by the DFT code, on the structure that r²SCAN relaxed in the DFT code, with the screening's full dependence on frequency and without spin–orbit coupling or phonons."], "values": {"band_gap_by_G₀W₀_from_PBE_in_eV": 1.09, "least_direct_gap_by_G₀W₀_from_PBE_in_eV": 1.98, "excess_of_the_least_direct_gap_over_the_band_gap_by_G₀W₀_from_PBE_in_eV": 0.89}, "structure": {"cell": {"a": 3.893, "c": 12.287}, "sites": [["Bi", "4e", 0, 0, 0.3524], ["O", "4d", 0, 0.5, 0.25], ["Se", "2a", 0, 0, 0]], "relaxed_in": "r²SCAN", "starting_structure": "a calculated one from the Materials Project"}, "notes_on_the_results": {"notes": ["Band gap by G₀W₀: 1.09 eV, indirect, from the zone-boundary point k = (0.5, 0, 0.5) to Γ. The least direct gap is 1.98 eV, at Γ. Here k is in the reciprocal axes of the conventional cell.", "In PBE, G₀W₀'s two edge states lie 0.45 eV apart. With bare exact exchange in place of PBE's exchange and correlation they would lie 6.0 eV apart, so screening takes back 4.9 eV. The quasiparticles' weights Z are 0.75 at the top and 0.80 at the bottom.", "Convergence: 144 k-points, with the screening and the empty bands cut off at 100 eV, give an unconverged 1.02 eV. Extrapolating the mesh, from 72 and 144 points, changes that by 0.00 eV. Extrapolating the basis, by runs with harder PAW files and cutoffs of up to 400 eV on a coarser mesh, and by a remainder that is fitted to higher cutoffs in small cells, changes it by +0.07 eV. The numerical error is about ±0.05 eV, mostly from the basis.", "Spin–orbit coupling narrows r²SCAN's gap by 0.25 eV."], "on_the_method": {"caveats": ["The numerical error is about ±0.05 eV, mostly from the basis."], "uncertainty_of_the_calculation": {"band gap": "0.05 eV"}}}, "run_times": {"this_calculation": ["G₀W₀@PBE quasiparticle energies with their ground state, 5 runs (5 atoms): from 4 s (2×2×2 k-mesh, 240 bands, 100 eV screening cutoff) to 2.8 min (144 k-points, 240 bands, 100 eV screening cutoff) on 4 vCPUs (AMD EPYC), summing to 5.2 min.", "G₀W₀@PBE quasiparticle energies with their ground state (5 atoms, 2×2×2 k-mesh, 1,728 bands, 400 eV screening cutoff): 5.4 min on 16 vCPUs (Intel Xeon).", "r²SCAN single point with band energies (5 atoms, 243 k-points, bands at 20 k-points): 7 s on 4 vCPUs (Intel Xeon).", "r²SCAN+SOC single point with band energies (5 atoms, 147 k-points, with a search for the band edges over many further k-points): 24 s on 16 vCPUs (AMD EPYC).", "Together these used 1.9 vCPU-hours."]}}